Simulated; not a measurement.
{"formula": "PdIn", "space_group": "Pm-3m", "property": "relaxed structure and ground state", "method": {"name": "HSEsol", "program": "dft", "in_general": "The crystal is relaxed with density functional theory in a plane-wave PAW code, using HSEsol, a hybrid of PBEsol with a quarter of exact exchange at short range, with spin. DFT starts from a learned potential's guess (PET-MAD or PET-OMat) where that lies near the starting structure, and from the starting structure too where the guess goes far. A few collinear magnetic orders are tried wherever a moment survives, and the relaxation keeps the starting symmetry unless such an order lowers it. All this is at 0 K, for perfectly ordered crystals, without zero-point energy, spin–orbit coupling, a Hubbard U or long-range dispersion forces. Here r²SCAN relaxes each crystal first and searches its magnetic orders. HSEsol then relaxes it again on a coarser k-mesh, and its energy is corrected to the usual mesh by the change that r²SCAN shows between the two. In HSE06, where we tested it, that leaves an error of about 2 meV per atom in an insulator, and up to 20 in a metal. Where both functionals give a crystal no moments and a gap of over 0.15 eV, and r²SCAN shows that the coarser mesh displaces its structure, that is corrected in the same way.", "caveats": ["HSEsol keeps HSE06's screening length, which HSE06's authors chose partly by its agreement with 13 solids' measured band gaps."]}, "notes": ["HSEsol began from r²SCAN's result, and ran on a coarser k-mesh. Its energy is corrected to the usual mesh by the change that r²SCAN shows between the two, which in a metal leaves it uncertain by 5 to 20 meV per atom."], "values": {"volume_Å3_per_atom": 16.91, "density_g_per_cm3": 10.86, "formation_energy_eV_per_atom": -0.724, "band_gap_eV": 0.0, "magnetic_order": "none"}, "structure": {"cell": {"a": 3.234}, "sites": [["Pd", "1a", 0, 0, 0], ["In", "1b", 0.5, 0.5, 0.5]], "relaxed_in": "HSEsol", "starting_structure": "a calculated one from the Materials Project", "before_relaxation": {"space_group": "Pm-3m", "cell": {"a": 3.272}, "sites": [["Pd", "1a", 0, 0, 0], ["In", "1b", 0.5, 0.5, 0.5]]}}, "notes_on_the_results": {"notes": ["Relaxed PdIn: space group Pm-3m, 2 atoms in the primitive cell, 16.91 Å³ per atom, 10.86 g/cm³", "Neighbours: Pd has 8 In at 2.80 Å and 6 Pd at 3.23 Å. In has 8 Pd at 2.80 Å and 6 In at 3.23 Å.", "Formation energy: −0.724 eV per atom, from fcc Pd (space group Fm-3m, ferromagnetic in the lowest state that our search found in HSEsol, unlike the real metal) and tetragonal In (space group I4/mmm).", "Magnetism: no moments. No lower state with moments came from a search in r²SCAN, or from a start with high spins in HSEsol.", "r²SCAN had relaxed the crystal to 17.44 Å³ per atom.", "Band gap (HSEsol): none, so it is a metal."]}, "run_times": {"this_calculation": ["r²SCAN single point, 6 runs (2 atoms): from 3 s (1,372 k-points) to 6 s (1,458 k-points, spin-polarised, light settings) on 4 vCPUs (AMD EPYC), summing to 27 s.", "r²SCAN relaxation, 2 runs (2 atoms, 5 steps): 7 s (2,916 k-points) and 10 s (6,912 k-points) on 4 vCPUs (AMD EPYC).", "HSEsol single point, 3 runs (2 atoms, 1,372 k-points): from 35 s to 44 s (both of those: spin-polarised) on 16 vCPUs (AMD EPYC), summing to 2.0 min.", "HSEsol relaxation (2 atoms, 1,372 k-points, 5 steps): 2.2 min on 16 vCPUs (Intel Xeon).", "Together these used 70 vCPU-minutes."]}}